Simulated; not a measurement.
{"formula": "Tl4GeSe4", "space_group": "C2/c", "property": "effective masses", "method": {"name": "r²SCAN+rVV10 without spin–orbit coupling or phonons, as the bare bands' conductivity masses, averaged over each edge's carriers at 300 K", "program": "The DFT code and BoltzTraP2 26.3.1", "known_error": "Without spin–orbit coupling, masses in compounds of Tl, Pb, Bi, Po or At can be far off, and in our tests on two lead chalcogenides were about four times the measured ones or more."}, "notes": ["A carrier's mass is the harmonic mean over directions.", "The distance to the next band is the least at one k-point, among the states within 0.1 eV of the edge.", "A density-of-states mass gives the effective density of states at 300 K, and can lie under the conductivity mass where a band isn't parabolic.", "Spin–orbit coupling on its heavy atoms can change the masses markedly.", "Coordinates of k are in the reciprocal axes of the conventional cell.", "The remaining notes are on the crystal's structure and ground state.", "The gap in r²SCAN+rVV10 is typically 20 to 30% too narrow, by our tests.", "With spin–orbit coupling a gap in r²SCAN+rVV10 is usually too narrow, so it needn't be nearer the real one than the gap without."], "caution": "The crystal's structure or ground state is in some doubt; see the notes after the results.", "values": {"electron_mass_mₑ": 0.42, "electron_masses_by_direction_mₑ": {"along b": 0.31, "at 18° from the normal to the ab plane": 0.34, "at 18° from a": 0.97}, "electron_density_of_states_mass_mₑ": 0.48, "effective_density_of_conduction_states_at_300_K_per_cm3": 8.3e+18, "conduction_bottom_at": "zone-boundary point k = (1, 0, 0)", "distance_to_the_next_conduction_band_eV": 0.21, "hole_mass_mₑ": 0.71, "hole_masses_by_direction_mₑ": {"at 4° from c": 0.52, "along b": 0.75, "at 4° from the normal to the bc plane": 1.0}, "hole_density_of_states_mass_mₑ": 0.64, "effective_density_of_valence_states_at_300_K_per_cm3": 1.3e+19, "valence_top_at": "zone-boundary point k = (1, 0, 0)", "distance_to_the_next_valence_band_eV": 0.09}, "structure": {"cell": {"a": 11.704, "b": 7.328, "c": 24.921, "beta": 99.88}, "sites": [["Tl", "4a", 0, 0, 0], ["Tl", "4e", 0, 0.169, 0.25], ["Tl", "8f", 0.1089, 0.2193, 0.8205], ["Tl", "8f", 0.192, 0.4602, 0.5016], ["Tl", "8f", 0.1902, 0.1307, 0.6645], ["Ge", "8f", 0.0621, 0.3772, 0.1239], ["Se", "8f", 0.0145, 0.3459, 0.5753], ["Se", "8f", 0.1042, 0.1911, 0.3811], ["Se", "8f", 0.1537, 0.4575, 0.2128], ["Se", "8f", 0.1989, 0.2181, 0.0822]], "relaxed_in": "r²SCAN+rVV10", "starting_structure": "a calculated one from the Materials Project"}, "ground_state": {"method": "r²SCAN+rVV10", "program": "dft", "energy_above_hull_meV_per_atom": 0, "magnetic_order": "none"}, "notes_on_the_results": {"notes": ["The remaining notes are on the crystal's structure and ground state.", "The ground state's band edges weren't searched for again with spin–orbit coupling, so its gap with that may be too wide."]}, "run_times": {"this_property": ["r²SCAN+rVV10 single point with band energies, 6 runs (36 atoms, 12 k-points): from 22 s (bands at 23 k-points) to 2.7 min (bands at 320 k-points) on 16 vCPUs, summing to 9.6 min.", "BoltzTraP2, band interpolation and Boltzmann transport (36 atoms, 8 bands, 619 irreducible k-points): 10 s on 4 vCPUs (Intel Xeon).", "Together these used 2.6 vCPU-hours."]}}